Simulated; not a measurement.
{"formula": "Mg2GaSbO6", "space_group": "R3", "property": "piezoelectric response", "method": {"name": "r²SCAN, from the Berry phases and stresses of strained cells, the Born charges and the vibrations at Γ, at 0 K", "program": "dft", "known_error": "In our tests of r²SCAN on three crystals like wurtzite, d₃₃ was 2 to 20% from the measured one, and a soft crystal's coefficients, or those whose electrons' and atoms' parts largely cancel, can be much further off."}, "notes": ["The coefficients are the independent ones of one domain, in Voigt's notation, with x along a and y in the plane of a and b. e is for a held strain, and d for a free crystal. Both change sign in the inverted crystal.", "The values leave out spin–orbit coupling.", "The remaining notes are on the crystal's structure and ground state.", "The gap in r²SCAN is typically 20 to 30% too narrow, by our tests."], "caution": "Some of these results are doubtful; see the notes after them.", "values": {"largest_longitudinal_e_C_per_m2": 0.55, "largest_longitudinal_d_pC_per_N": 3.1, "largest_shear_d_pC_per_N": 6.2, "size_of_hydrostatic_d_pC_per_N": 0.9, "largest_longitudinal_g_mV_m_per_N": 30.9, "largest_thickness_coupling_k2_percent": 1.0, "largest_shear_thickness_coupling_k2_percent": 3.2, "largest_clamped_film_e31f_C_per_m2": 0.53, "largest_harvesting_figure_GPa": 3.0, "e_C_per_m2": {"e11": -0.1, "e14": 0.08, "e15": 0.41, "e22": 0.24, "e31": 0.0, "e33": 0.47}, "d_pC_per_N": {"d11": -0.8, "d14": 0.7, "d15": 5.1, "d22": 1.5, "d31": -0.4, "d33": 1.8}, "elastic_constants_GPa": {"C11": 330, "C12": 130, "C13": 107, "C33": 313, "C44": 92.0, "C14": 14.0, "C15": 11.8}}, "structure": {"cell": {"a": 5.124, "c": 13.675}, "sites": [["Mg", "3a", 0, 0, 0], ["Mg", "3a", 0, 0, 0.497], ["Ga", "3a", 0, 0, 0.2114], ["Sb", "3a", 0, 0, 0.7055], ["O", "9b", 0.0425, 0.6858, 0.2749], ["O", "9b", 0.0426, 0.3545, 0.7745]], "relaxed_in": "r²SCAN", "starting_structure": "a calculated one, made by putting other elements into a structure from the Materials Project or the Crystallography Open Database and relaxing it with the learned potential PET-OMat"}, "ground_state": {"method": "r²SCAN", "program": "dft", "energy_above_hull_meV_per_atom": 28, "magnetic_order": "none"}, "notes_on_the_results": {"notes": ["The longitudinal e is largest in size along (x, y, z) = (0.10, 0.75, 0.65), at +0.55 C/m². Of that, +0.05 comes from the electrons with the atoms held, and +0.50 from the atoms' shifts, to which the vibration at 235 cm⁻¹ (64% Ga, 21% Sb and 10% O, by kinetic energy) gives +0.27.", "A plate's most nearly longitudinal thickness vibration has a coupling k² of up to 1.0%, with the plate's normal along (x, y, z) = (0.12, 0.78, 0.62). Along it, the static permittivity with the cell held is 11.6, and the stiffness against stretching is 288 GPa. A shear thickness vibration's k² is up to 3.2%, with the normal along (x, y, z) = (0.63, 0.78, 0.03). Its motion is along (x, y, z) = (−0.49, 0.39, 0.78), with an e of 0.48 C/m² in size and a stiffness at zero field of 78.1 GPa. The static permittivity along that normal is 10.1.", "In a film that its substrate holds in the plane, the transverse coefficient e₃₁,f, which is the charge on its faces for a stretch in the plane, is up to 0.53 C/m² in size, with the film's normal along (x, y, z) = (0.05, 0.94, 0.32). With that normal, e₃₁,f is −0.53 C/m² for a stretch along (x, y, z) = (0.92, −0.17, 0.36), against −0.25 for one across that. Of the −0.53, −0.03 comes from the electrons with the atoms held, and −0.50 from the atoms' shifts, to which the vibration at 235 cm⁻¹ (64% Ga, 21% Sb and 10% O, by kinetic energy) gives −0.40. The harvesting figure e₃₁,f²/ε is up to 3.0 GPa, with the normal along (x, y, z) = (0.08, 0.96, 0.27), where the film's relative permittivity is 10.6.", "In size, the largest longitudinal d is 3.1 pC/N, along (x, y, z) = (0.14, 0.84, 0.53). The largest voltage coefficient g of a plate with electrodes on its faces, which is d over the free crystal's permittivity, both along its normal, is 30.9 mV m/N, along (x, y, z) = (0.15, 0.88, 0.45). The largest shear coefficient of any cut is 6.2 pC/N in size, with the field along (x, y, z) = (0.64, 0.77, 0.00), and the shear in a plane that contains the field. The hydrostatic coefficient, which is the polarisation that an equal pressure on all sides gives, is 0.9 pC/N in size. For a field along the polar axis, in whichever sense gives the larger result, the least of the three principal strain coefficients is −0.4 pC/N. That is no further from zero than its error of 0.8 pC/N, so its sign isn't settled."]}, "run_times": {"this_property": ["r²SCAN DFPT Γ-point phonons, permittivity and Born charges with their ground state (10 atoms, 98 k-points, further k-points of its own for the field's response): 32 s on 4 vCPUs (AMD EPYC 9R45).", "r²SCAN single point with Berry-phase polarisation, 5 runs (10 atoms, 5×5×5 k-mesh): 6 to 19 s each on 4 vCPUs, summing to 60 s.", "Together these used 6.1 vCPU-minutes."]}}